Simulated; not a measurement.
{"material": "amorphous SiO₂/largely crystalline HfO₂ with an oxide layer of 75% Ge and 25% Mg", "family": "dipole layers between amorphous silica and largely crystalline hafnia", "design": {"dopant": "Mg", "codopant": "Ge", "share": 75}, "added_cations_1e14_per_cm2": {"Ge": 5.44, "Mg": 1.81}, "method": "Learned potentials made this structure. NEP89 quenched the two films, and PET-MAD relaxed them, and then, with every mass set to 25 u, melted the middle of the stack at 5000 K, held it at 3200 K for 4.5 ps, cooled it to 1400 K in 9 ps and then to 100 K, and relaxed it. r²SCAN at 500 eV (PAW, Γ point, dipole correction) then relaxed it for up to 12 steps, towards 0.12 eV/Å. Atoms tagged 0 stayed where the potentials put them, and those tagged 2 moved as one body. The undoped stacks' and crystalline oxides' values were calculated beforehand in the DFT code, with the same PAW files. A threshold shift is the vacuum step of a blank, which is the same stack with a layer of HfO₂, less this stack's.", "check_against_measurements": "This method missed its check: for six elements, differences between mean shifts were 0.32 V off, where 0.25 was allowed and predicting no change gives 0.44. That supports a large change's direction, and not its size. The other quantities are unchecked. No measured shift was compared for Ge.", "limits": "There is no silicon channel, gate metal or fixed charge, and the layer was put at the interface by hand. The potentials have no explicit long-range electrostatics. PET-MAD's energies favour large dipoles more than r²SCAN's do, so it probably exaggerates differences between layers. The slab's free faces can set its gap. The melt's height is fixed by an assumed volume for each oxide, which the added thickness mostly repeats.", "note": "This is one small glass. Its step scatters from glass to glass by 0.6 to 1.2 V, depending on the layer, so only the mean of many is a prediction. A state's shares are as the DFT code divides it among the atoms, and another division would give other shares.", "zero_of_the_shifts": "The blank only adds HfO₂ to HfO₂, which should shift nothing, yet its vacuum step lies 0.26 ± 0.05 V from that of the stack with no layer, for an unknown cause. So the zero of these shifts is unsure by about that much, and those from the blank were mostly more negative than the measured ones. This layer's mean shift is negative from the blank and positive from the stack with no layer, so the calculation doesn't show which way it moves a threshold.", "threshold_shift_of_all_cells_V": {"mean": -0.193, "standard_error": 0.07, "cells": 127, "mean_from_the_stack_with_no_layer": 0.063}, "r2SCAN": {"vacuum_step_hafnia_less_silica_eV": -0.56, "slab_gap_eV": 3.493, "highest_filled_state_shares": {"O": 0.95, "Si": 0.0, "Hf": 0.05, "Ge": 0.0, "Mg": 0.0}, "lowest_empty_state_shares": {"O": 0.61, "Si": 0.05, "Hf": 0.07, "Ge": 0.25, "Mg": 0.02}, "threshold_shift_V": -0.416, "largest_force_left_eV_per_angstrom": 0.092, "dopants": {"Ge": {"effective_coordination_number": 4.28, "oxygen_bond_angstrom": 1.775, "share_of_its_oxygens_on_Si": 0.35, "share_of_its_oxygens_on_Hf": 0.52}, "Mg": {"effective_coordination_number": 4.53, "oxygen_bond_angstrom": 2.079, "share_of_its_oxygens_on_Si": 0.56, "share_of_its_oxygens_on_Hf": 0.44}}, "Si_O_Si_bridges": 42, "oxygens_on_one_Si": 12, "O_O_bonds": 0}, "structure_from_the_learned_potentials": {"cell_angstrom": [10.5, 10.5, 29.0], "elements": "O O O O O O Si O Si Si Si O O O O O Si Si Si O O O O O O Si Si Si O O O Si O O O O Si O O O O Si O O O O Si Si O O Si Si O O Si O O O O O Si Si Si Si O O O Si O O O Si O O Hf O O Hf O Hf O O O Hf O Hf O O O O Hf O Hf Hf Hf Hf O O O O O O Hf O O O Hf O Hf O O O O Hf O O Hf Hf O O O Hf O O Hf O Hf O O O Hf Hf O O O Hf Hf O O O O Hf O O Ge O Ge O O O O Mg O O Ge O O Ge Ge O Ge O Mg O O O", "tags": "1011100110110100010100100110001000010111100100001000111100111110010101012111221222212211122121112112112221111211222212122112211221112212211122211111111111111111111111", "positions_angstrom": [[8.077, 2.782, 9.807], [5.072, 6.774, 6.557], [3.896, 7.13, 10.145], [7.244, 2.906, 14.533], [4.302, 8.779, 12.048], [7.881, 7.636, 6.22], [1.552, 8.604, 6.562], [6.009, 0.203, 12.108], [2.986, 5.879, 9.682], [4.148, 9.952, 6.395], [7.55, 0.302, 11.67], [1.44, 6.46, 9.7], [2.979, 3.093, 6.464], [3.496, 0.543, 12.803], [3.766, 5.393, 8.287], [9.77, 1.144, 8.652], [4.413, 2.364, 6.696], [4.748, 7.339, 11.486], [8.202, 1.289, 9.056], [3.075, 4.73, 10.804], [1.189, 4.68, 8.046], [5.832, 3.13, 6.388], [9.775, 3.312, 13.894], [2.469, 7.542, 7.427], [9.342, 5.638, 5.499], [0.09, 8.514, 13.83], [4.454, 10.35, 11.744], [9.357, 4.074, 5.946], [6.7, 7.83, 8.412], [0.802, 9.751, 7.426], [0.228, 8.328, 12.201], [0.252, 5.694, 8.907], [4.373, 0.968, 5.848], [9.897, 6.681, 7.907], [2.63, 5.498, 5.964], [7.422, 5.517, 9.799], [3.447, 0.871, 8.849], [8.172, 1.587, 12.448], [0.236, 9.774, 9.993], [1.681, 1.704, 14.074], [8.178, 4.143, 12.017], [7.42, 2.819, 6.668], [1.883, 1.278, 8.666], [1.74, 5.239, 13.11], [0.444, 3.66, 5.858], [4.423, 2.023, 8.284], [1.805, 4.212, 6.589], [0.62, 0.262, 8.665], [9.855, 9.894, 14.233], [3.784, 10.035, 7.988], [9.432, 7.019, 6.367], [6.34, 7.835, 6.834], [4.347, 6.162, 12.594], [9.858, 4.82, 9.946], [7.332, 7.164, 9.811], [4.1, 7.852, 15.743], [8.34, 2.939, 5.26], [7.462, 1.465, 7.601], [3.795, 3.471, 12.854], [3.942, 0.44, 10.329], [3.137, 4.931, 12.437], [8.368, 4.291, 10.346], [2.492, 4.94, 16.054], [3.541, 6.37, 7.012], [8.438, 3.956, 7.344], [7.476, 0.281, 10.028], [2.795, 9.296, 5.69], [8.291, 3.01, 13.186], [5.598, 9.187, 6.27], [8.826, 7.792, 10.173], [0.24, 7.899, 5.823], [9.769, 8.88, 10.996], [7.806, 3.15, 21.722], [9.026, 4.649, 20.049], [4.915, 8.413, 17.828], [4.038, 2.924, 18.229], [7.806, 10.151, 21.723], [3.968, 1.396, 22.219], [1.552, 6.283, 15.828], [1.302, 6.645, 23.314], [7.85, 1.398, 23.68], [10.334, 6.647, 21.921], [10.333, 3.147, 21.923], [7.565, 3.208, 19.694], [2.597, 4.896, 23.691], [1.302, 3.145, 23.315], [8.892, 6.71, 18.036], [6.392, 1.401, 19.546], [0.804, 6.276, 18.8], [7.849, 4.897, 23.678], [6.557, 3.144, 23.309], [1.301, 8.408, 20.013], [9.22, 4.896, 22.207], [2.635, 6.806, 19.554], [5.398, 6.195, 15.38], [10.254, 1.51, 18.48], [0.156, 1.395, 23.735], [2.945, 4.959, 17.598], [5.798, 4.83, 16.818], [5.41, 1.394, 23.74], [3.761, 4.994, 15.103], [8.99, 1.484, 20.087], [1.303, 10.144, 23.315], [0.156, 4.896, 23.737], [2.556, 6.649, 21.733], [6.378, 9.102, 18.847], [9.861, 4.93, 18.255], [9.453, 8.63, 16.601], [8.415, 6.908, 16.039], [10.332, 10.145, 21.924], [9.257, 5.039, 16.187], [3.748, 1.328, 20.045], [5.08, 10.145, 21.928], [6.556, 6.644, 23.308], [2.597, 1.399, 23.692], [5.409, 8.394, 23.74], [7.725, 10.209, 19.615], [9.22, 1.396, 22.207], [0.665, 10.172, 18.208], [2.555, 3.15, 21.732], [7.807, 6.649, 21.722], [10.336, 8.189, 18.569], [7.1, 0.152, 15.11], [2.597, 8.398, 23.689], [3.969, 8.395, 22.218], [9.084, 8.73, 19.981], [8.927, 10.399, 15.895], [5.41, 4.895, 23.74], [7.849, 8.397, 23.677], [8.609, 0.302, 17.882], [2.355, 10.076, 19.523], [2.466, 3.011, 19.633], [0.155, 8.394, 23.737], [5.081, 3.145, 21.928], [8.611, 3.187, 17.947], [6.557, 10.144, 23.309], [9.22, 8.395, 22.207], [2.394, 8.24, 17.639], [0.788, 3.36, 18.482], [1.573, 8.657, 14.572], [5.081, 6.644, 21.926], [3.968, 4.895, 22.219], [2.555, 10.151, 21.733], [3.406, 4.859, 20.05], [3.358, 2.014, 13.653], [6.183, 1.944, 17.026], [2.353, 7.873, 15.903], [6.318, 7.464, 11.063], [3.804, 8.524, 19.932], [4.548, 6.574, 18.53], [7.17, 5.893, 14.702], [0.25, 5.442, 14.34], [8.623, 9.645, 11.889], [4.462, 1.777, 14.992], [6.142, 1.576, 15.326], [6.445, 7.584, 16.556], [6.032, 4.327, 19.382], [4.713, 4.755, 18.295], [4.976, 1.408, 18.474], [1.308, 3.873, 15.68], [0.477, 2.522, 14.959], [9.789, 7.184, 14.386], [7.545, 3.9, 16.345], [4.094, 10.442, 17.934], [1.274, 1.354, 19.875], [10.177, 1.574, 16.174]]}, "structure_after_r2SCAN": {"cell_angstrom": [10.5, 10.5, 29.0], "elements": "O O O O O O Si O Si Si Si O O O O O Si Si Si O O O O O O Si Si Si O O O Si O O O O Si O O O O Si O O O O Si Si O O Si Si O O Si O O O O O Si Si Si Si O O O Si O O O Si O O Hf O O Hf O Hf O O O Hf O Hf O O O O Hf O Hf Hf Hf Hf O O O O O O Hf O O O Hf O Hf O O O O Hf O O Hf Hf O O O Hf O O Hf O Hf O O O Hf Hf O O O Hf Hf O O O O Hf O O Ge O Ge O O O O Mg O O Ge O O Ge Ge O Ge O Mg O O O", "tags": "1011100110110100010100100110001000010111100100001000111100111110010101012111221222212211122121112112112221111211222212122112211221112212211122211111111111111111111111", "positions_angstrom": [[8.066, 2.802, 9.76], [5.072, 6.774, 6.557], [3.908, 7.202, 10.085], [7.351, 3.092, 14.415], [4.357, 8.85, 11.996], [7.881, 7.636, 6.22], [1.552, 8.604, 6.562], [6.046, 0.305, 12.118], [2.999, 5.927, 9.673], [4.148, 9.952, 6.395], [7.591, 0.354, 11.687], [1.441, 6.474, 9.684], [2.979, 3.093, 6.464], [3.541, 0.618, 12.794], [3.766, 5.393, 8.287], [9.77, 1.144, 8.652], [4.413, 2.364, 6.696], [4.782, 7.419, 11.414], [8.202, 1.289, 9.056], [3.129, 4.8, 10.796], [1.189, 4.68, 8.046], [5.832, 3.13, 6.388], [9.87, 3.464, 13.725], [2.469, 7.542, 7.427], [9.342, 5.638, 5.499], [0.228, 8.792, 13.722], [4.499, 10.424, 11.741], [9.357, 4.074, 5.946], [6.7, 7.83, 8.412], [0.802, 9.751, 7.426], [0.328, 8.46, 12.117], [0.252, 5.694, 8.907], [4.373, 0.968, 5.848], [9.897, 6.681, 7.907], [2.63, 5.498, 5.964], [7.434, 5.546, 9.723], [3.447, 0.871, 8.849], [8.262, 1.652, 12.397], [0.231, 9.791, 9.959], [1.808, 1.92, 14.016], [8.161, 4.214, 11.924], [7.42, 2.819, 6.668], [1.883, 1.278, 8.666], [1.817, 5.336, 13.06], [0.444, 3.66, 5.858], [4.423, 2.023, 8.284], [1.805, 4.212, 6.589], [0.62, 0.262, 8.665], [10.018, 10.198, 14.066], [3.784, 10.035, 7.988], [9.432, 7.019, 6.367], [6.34, 7.835, 6.834], [4.429, 6.253, 12.523], [9.865, 4.816, 9.929], [7.362, 7.185, 9.791], [4.268, 8.152, 15.497], [8.34, 2.939, 5.26], [7.462, 1.465, 7.601], [3.929, 3.567, 12.787], [3.966, 0.477, 10.321], [3.23, 5.021, 12.428], [8.359, 4.313, 10.281], [2.638, 5.24, 15.861], [3.541, 6.37, 7.012], [8.438, 3.956, 7.344], [7.494, 0.294, 10.042], [2.795, 9.296, 5.69], [8.379, 3.111, 13.085], [5.598, 9.187, 6.27], [8.852, 7.812, 10.153], [0.24, 7.899, 5.823], [9.775, 8.918, 10.97], [7.987, 3.522, 21.51], [9.206, 5.005, 19.837], [5.07, 8.753, 17.607], [4.211, 3.271, 18.021], [7.986, 10.524, 21.511], [4.148, 1.769, 22.008], [1.724, 6.596, 15.633], [1.483, 7.018, 23.103], [8.03, 1.771, 23.468], [10.515, 7.02, 21.709], [10.514, 3.52, 21.711], [7.737, 3.562, 19.498], [2.778, 5.268, 23.479], [1.483, 3.518, 23.103], [9.051, 7.03, 17.849], [6.56, 1.758, 19.378], [0.978, 6.63, 18.58], [8.03, 5.27, 23.466], [6.738, 3.517, 23.097], [1.476, 8.761, 19.8], [9.4, 5.269, 21.995], [2.808, 7.158, 19.34], [5.55, 6.485, 15.142], [10.432, 1.856, 18.3], [0.337, 1.768, 23.523], [3.116, 5.306, 17.392], [5.955, 5.142, 16.599], [5.591, 1.767, 23.529], [3.901, 5.235, 14.902], [9.163, 1.845, 19.888], [1.484, 10.517, 23.103], [0.336, 5.27, 23.525], [2.737, 7.022, 21.522], [6.55, 9.491, 18.57], [10.04, 5.265, 18.055], [9.601, 8.945, 16.431], [8.525, 7.226, 15.886], [10.513, 10.518, 21.712], [9.392, 5.347, 15.976], [3.93, 1.693, 19.842], [5.261, 10.518, 21.716], [6.737, 7.017, 23.096], [2.778, 1.772, 23.48], [5.59, 8.767, 23.528], [7.873, 10.567, 19.421], [9.4, 1.769, 21.996], [0.839, 10.503, 18.002], [2.735, 3.523, 21.52], [7.988, 7.022, 21.51], [10.491, 8.532, 18.388], [7.248, 0.367, 15.0], [2.778, 8.771, 23.477], [4.15, 8.768, 22.006], [9.24, 9.084, 19.78], [9.103, 10.706, 15.749], [5.59, 5.268, 23.528], [8.03, 8.77, 23.465], [8.787, 0.635, 17.71], [2.53, 10.427, 19.316], [2.644, 3.376, 19.428], [0.336, 8.767, 23.525], [5.261, 3.518, 21.716], [8.785, 3.523, 17.755], [6.737, 10.517, 23.098], [9.401, 8.768, 21.995], [2.616, 8.569, 17.433], [0.962, 3.714, 18.302], [1.725, 8.95, 14.394], [5.262, 7.017, 21.714], [4.148, 5.268, 22.007], [2.735, 10.524, 21.521], [3.582, 5.218, 19.842], [3.483, 2.124, 13.598], [6.354, 2.261, 16.887], [2.533, 8.179, 15.713], [6.355, 7.515, 11.025], [3.983, 8.877, 19.713], [4.729, 6.915, 18.311], [7.321, 6.192, 14.489], [0.33, 5.722, 14.274], [8.619, 9.649, 11.886], [4.594, 1.895, 14.917], [6.282, 1.78, 15.227], [6.584, 7.881, 16.336], [6.209, 4.679, 19.167], [4.886, 5.1, 18.082], [5.137, 1.752, 18.305], [1.407, 4.184, 15.558], [0.614, 2.82, 14.817], [9.919, 7.486, 14.289], [7.684, 4.185, 16.176], [4.26, 10.795, 17.735], [1.466, 1.705, 19.658], [10.317, 1.884, 16.035]]}, "run_times": ["melt and quench of 2 cells with the learned potential PET-MAD, 64 runs (166 atoms): 1,960 to 6,501 s each on 4 vCPUs (AMD EPYC, Intel Xeon).", "r²SCAN relaxation, 128 runs (166 atoms): 92 to 930 s each on 16 vCPUs (AMD EPYC, Intel Xeon).", "HSE06 single point, 4 runs (166 atoms): 463 to 975 s each on 16 vCPUs (AMD EPYC, Intel Xeon)."]}